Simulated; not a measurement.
{"formula": "TaNi4Al3", "space_group": "R-3m", "property": "orbital make-up of the electronic states", "method": {"name": "r²SCAN, with Löwdin's projections of the states", "program": "our DFT code", "known_error": "In our tests on 61 crystals, our DFT code and VASP agreed within 0.05 eV on a centre and 1 point on a share nine times in ten, but another choice of orbitals often changes a share by 10 to 60% of itself, and typically moves a centre by 0.1 eV, or by 0.3 for an early metal's d and 0.7 for a metal's p."}, "notes": ["Our DFT code projects the states on free atoms' orbitals, made orthogonal by Löwdin's method, and our own script averages over energy, so counts and shares are approximate.", "A shell's centre is the mean energy of the middle 80% of its filled states, over all its element's atoms, and its marks are the means around their 10% and 90% points. Its count includes its share of the bonds, so a formally empty shell has one too.", "Energies are from the Fermi level, and states are counted down to −12 eV, or −17 for Ta 5d and Al 3p. A shell may have gaps between its marks, so its centre is a mean and needn't be a level. Weight in a distant band can pull a mark far out, and the centre too.", "Densities of states are of both spins, and are converged to about 5%, except beside narrow peaks and in dips. Those at the Fermi level are averaged over about 0.1 eV, so beside a steep edge they take in its tail.", "The rest of the states lies in shells that aren't named, such as most elements' outer s, or in no orbital, as between the atoms. Most metals' empty p shells aren't projected on, so their neighbours' counts and shares take in part of that weight.", "These states are calculated without spin–orbit coupling, which would split Ta 5d."], "structure": {"cell": {"a": 4.117, "c": 20.427}, "sites": [["Ta", "3a", 0, 0, 0], ["Ni", "6c", 0, 0, 0.1249], ["Ni", "6c", 0, 0, 0.3777], ["Al", "3b", 0, 0, 0.5], ["Al", "6c", 0, 0, 0.2482]], "relaxed_in": "r²SCAN", "starting_structure": "a calculated one from the Alexandria database"}, "values": {"filled_shells": {"Ta 5d": {"electrons_per_atom": 4.1, "centre_eV": -3.39, "lower_mark_eV": -6.0, "upper_mark_eV": -0.6}, "Ni 3d": {"electrons_per_atom": 8.9, "centre_eV": -2.52, "lower_mark_eV": -4.1, "upper_mark_eV": -1.1}, "Al 3p": {"electrons_per_atom": 2.5, "centre_eV": -4.32, "lower_mark_eV": -8.0, "upper_mark_eV": -1.2}}, "states_at_the_fermi_level_per_eV_per_atom": 0.51, "mean_states_per_eV_per_atom_in_ranges_from_the_fermi_level": {"−1.5 to 0 eV": 0.57, "−0.3 to 0 eV": 0.55, "0 to 0.3 eV": 0.5, "0 to 1.5 eV": 0.42}, "shares_at_the_fermi_level_percent": {"Ni 3d": 48, "Ta 5d": 23, "Al 3p": 17, "the rest": 11}, "states_at_the_fermi_level_per_eV_per_atom_of_its_element": {"Ta 5d": 0.95, "Ni 3d": 0.49, "Al 3p": 0.23}}, "ground_state": {"method": "r²SCAN", "program": "our DFT code", "energy_above_hull_meV_per_atom": 46, "magnetic_order": "none"}, "notes_on_the_results": {"notes": ["Within 1.5 eV of the Fermi level the density of states, per eV and atom and averaged over about 0.1 eV, is highest (1.04) at −0.80 eV. It stays above half of that from −1.03 to −0.08 eV. Within 1.5 eV of the Fermi level it is lowest (0.22) at −1.25 eV."]}, "run_times": {"this_property": ["Our DFT code, r²SCAN single point with density of states (8 atoms, 10×10×10 k-mesh, 19×19×19 k-mesh for the density of states): 22 s on 16 vCPUs (AMD EPYC)."]}}